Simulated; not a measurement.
{"formula": "Sr5Ca4", "space_group": "I4/mmm", "property": "orbital make-up of the electronic states", "method": {"name": "r²SCAN, with Löwdin's projections of the states", "program": "our DFT code", "known_error": "In our tests on 61 crystals, our DFT code and VASP agreed within 0.05 eV on a centre and 1 point on a share nine times in ten, but another choice of orbitals often changes a share by 10 to 60% of itself, and typically moves a centre by 0.1 eV, or by 0.3 for an early metal's d and 0.7 for a metal's p."}, "notes": ["Our DFT code projects the states on free atoms' orbitals, made orthogonal by Löwdin's method, and our own script averages over energy, so counts and shares are approximate."], "caution": "Some of these results are doubtful; see the notes after them.", "structure": {"cell": {"a": 12.451, "c": 5.841}, "sites": [["Sr", "2a", 0, 0, 0], ["Sr", "8i", 0.3278, 0, 0], ["Ca", "8h", 0.3331, 0.3331, 0]], "relaxed_in": "r²SCAN", "starting_structure": "a calculated one from the Alexandria database"}, "values": {"shares_at_the_fermi_level_percent": null}, "ground_state": {"method": "r²SCAN", "program": "our DFT code", "energy_above_hull_meV_per_atom": 29, "magnetic_order": "ferromagnetic", "kind_of_order_is_decided_in_this_method": false}, "notes_on_the_results": {"notes": ["This analysis names no shell of its elements.", "A run for this analysis departs from the ground state's: a moment differs by 0.84 μB. So one of the two isn't converged, or they are in different states. For that reason its figures, which follow, don't count as the crystal's values. States at the Fermi level, per eV and per atom of each element: Sr 4d 1.083 and Ca 3d 0.653. So the states there are 49% Sr 4d, 24% Ca 3d and 27% in other orbitals. The d shells of Sr and Ca are wide enough to take in part of their neighbours' states, so their shares can be too high. All the states, of both spins, per eV and atom: 1.219 at the Fermi level. Below it they average 1.150 over 0.3 eV and 0.832 over 1.5 eV, and above it 1.068 and 1.715. Within 1.5 eV of the Fermi level, and averaged over about 0.1 eV, that density is highest (2.31) at +0.70 eV. It is lowest (0.59) at the lower end of that range.", "The remaining notes are on the crystal's structure and ground state.", "The magnetic order is undecided, since the lowest states are too close to rank with confidence. DFT often gives a metal weak moments that the real one lacks, so this one's may not be real."]}, "run_times": {"this_property": ["Our DFT code, r²SCAN single point with density of states, 4 runs (9 atoms, 13×13×13 k-mesh for the density of states, spin-polarised): from 2.0 min (7×7×7 k-mesh) to 4.0 min (10×10×10 k-mesh) on 16 vCPUs (AMD EPYC), summing to 12 min."]}}